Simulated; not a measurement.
{"formula": "Y4Fe3In16", "space_group": "P4/mmm", "property": "relaxed structure and formation energy", "method": {"name": "r²SCAN", "program": "dft", "known_error": "On magnetic metals in our tests, it missed measured formation enthalpies by 0.08 eV per atom and volumes by 2% on average. Its competing phases and elements may have used any of our builds. Put on one zero, their energies agreed within 0.13 meV per atom in nine of ten, but about one magnetic run in fifty ended in another state."}, "notes": ["A learned potential took the relaxation's first steps, and DFT finished it. No distortion of lower symmetry was looked for, except any that an order of spins or orbitals brings, so the crystal may be unstable against one.", "The hull is built from a list of measured and predicted phases of these elements, in the same method. Most of those were relaxed by a learned potential and then loosely by DFT, which in a few left the potential's cell as it was.", "In our tests the cohesive energies of 22 transition metals missed by 0.4 eV per atom on average, and a compound carries its elements' errors in proportion.", "The states at the Fermi level are averaged over about 0.1 eV.", "A label such as Fe1 counts that element's sites, in the structure's order.", "The formation energy is relative to hcp Y (ferromagnetic in r²SCAN, unlike the real metal; the moments lower that metal by about 40 meV per Y atom), ferromagnetic bcc Fe and tetragonal In.", "Our list of phases has no other structure of this formula, so none was compared.", "r²SCAN puts the magnetic metals Cr, Fe and Co too low in energy beside many of their compounds, so one that has been made can seem unstable, most of all where that element is among its competing phases. In our tests, the formation energies of CoSb, Co₂P, Zr₂Co, HfCo₂, FeGe, FeSi and Cr₃Si lay about 0.1 to 0.2 eV per atom above measured ones, but those of Pt's alloys with Cr or Fe (CrPt₃, FePt, FePt₃ and Fe₃Pt) lay about as far below.", "r²SCAN can give a metal moments that are too large, or that the real one lacks, and can choose the wrong order."], "caution": "Some of these results are doubtful; see the notes after them.", "structure": {"cell": {"a": 6.59, "c": 12.205}, "sites": [["Y", "4i", 0, 0.5, 0.1912], ["Fe", "1a", 0, 0, 0], ["Fe", "2e", 0, 0.5, 0.5], ["In", "2g", 0, 0, 0.2133], ["In", "2h", 0.5, 0.5, 0.1961], ["In", "4j", 0.2755, 0.2755, 0], ["In", "8r", 0.2513, 0.2513, 0.3796]], "relaxed_in": "r²SCAN", "before_relaxation": {"source": "a guess, made by putting other elements into a known structure and scaling its cell", "space_group": "P4/mmm", "cell": {"a": 6.528, "c": 12.166}, "sites": [["Y", "4i", 0, 0.5, 0.192], ["Fe", "1a", 0, 0, 0], ["Fe", "2e", 0, 0.5, 0.5], ["In", "2g", 0, 0, 0.2117], ["In", "2h", 0.5, 0.5, 0.1951], ["In", "4j", 0.2755, 0.2755, 0], ["In", "8r", 0.2484, 0.2484, 0.3858]]}}, "values": {"formation_energy_eV_per_atom": -0.292, "energy_above_hull_meV_per_atom": 75, "cohesive_energy_eV_per_atom": 3.29, "band_gap_eV": 0.0, "states_at_fermi_level_per_eV_per_atom": 0.4, "unenhanced_sommerfeld_coefficient_mJ_per_K2_per_mol_of_atoms": 0.95, "density_g_per_cm3": 7.39, "volume_Å3_per_atom": 23.05, "magnetic_order": "antiferromagnetic", "kind_of_order_is_decided_in_this_method": true, "net_moment_μB_per_formula_unit": 0.0, "dimensions_of_bonding": 3, "is_polar": false, "nearest_neighbours_Å": {"Fe–In": 2.57, "In–In": 2.94, "Y–In": 3.27}, "neighbours": {"Y": "12 In (4 at 3.27, 2 at 3.30 and 6 at 3.31 Å)", "Fe1": "6 In (4 at 2.57 and 2 at 2.60 Å) [octahedron]", "Fe2": "8 In at 2.75 Å [cube]", "In1 and In3": "1 Fe at 2.57 to 2.60 Å, 4 In at 2.96 to 3.18 Å and 4 Y at 3.31 Å", "In2": "8 In (4 at 3.18 and 4 at 3.22 Å) and 4 Y at 3.30 Å [cuboctahedron]", "In4": "2 Fe at 2.75 Å, 7 In at 2.94 to 3.31 Å and 2 Y at 3.27 Å"}, "shortest_distances_of_other_pairs_Å": {"Y–Fe": 3.77}, "lowest_mixture_of_other_formulas": [{"formula": "YIn3", "space_group": "Pm-3m", "share_of_atoms": 0.696, "formation_energy_eV_per_atom": -0.528, "structure_is_from": "the Materials Project"}, {"formula": "In", "share_of_atoms": 0.174}, {"formula": "Fe", "share_of_atoms": 0.13}], "energy_above_that_mixture_meV_per_atom": 75}, "notes_on_the_results": {"notes": ["In its magnetic order, a distortion shifts atoms by up to 0.02 Å, which is averaged out in the structure that is given."]}, "run_times": {"relaxation_and_ground_state": ["The learned potential PET-OMat, first guess at the structure, which DFT may not use (23 atoms): 6 s on 4 vCPUs (AMD EPYC).", "r²SCAN single point, 2 runs (23 atoms): 31 s (16 k-points, spin-polarised) and 41 s (100 k-points, light settings) on 4 vCPUs (Intel Xeon).", "r²SCAN single point, 16 runs (spin-polarised): from 8 s (23 atoms, 100 k-points, light settings) to 2.0 min (46 atoms, 54 k-points, light settings) on 16 vCPUs, summing to 13 min.", "r²SCAN relaxation, 3 runs (spin-polarised, 4 steps): from 33 s (46 atoms, 36 k-points) to 62 s (23 atoms, 72 k-points) on 16 vCPUs, summing to 2.3 min.", "r²SCAN single point with band energies (46 atoms, 98 k-points, bands at 42 k-points, spin-polarised): 6.0 min on 16 vCPUs (Intel Xeon).", "Together these used 5.9 vCPU-hours."]}}